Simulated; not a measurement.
{"formula": "CuAu", "space_group": "P4/mmm", "property": "core-level shift in X-ray photoemission", "of": {"line": "Au 4f", "reference": "gold, in space group 225"}, "method": {"name": "r²SCAN without spin–orbit coupling, with a core electron lifted to the Fermi level on one atom in a supercell of 32 atoms, and the valence electrons relaxed (ΔSCF). Our own script subtracts the reference crystal's result", "program": "VASP 6.6.1", "known_error": "In our tests on 43 lines of metals it missed the measured shifts by 0.3 eV on average, and Pd's and Pt's in intermetallics were about 0.6 too high."}, "notes": ["A positive shift is a higher binding energy than the reference's. The initial-state part is from the level's depth in the ground state, and the screening part is positive where the hole is screened less well than in the reference. Satellites, vibrations and surfaces are left out.", "The level's depth is from the crystal's own cell, and the screening part from two runs of the supercell with the same settings, with the hole and without. There the hole's atom is a species of its own, and the others may have softer PAW files.", "The reference was calculated at its measured structure."], "structure": {"cell": {"a": 2.864, "c": 3.543}, "sites": [["Cu", "1a", 0, 0, 0], ["Au", "1d", 0.5, 0.5, 0.5]], "relaxed_in": "r²SCAN", "starting_structure": "a measured one from the Crystallography Open Database"}, "values": {"binding_energy_from_the_fermi_level_eV": 84.3, "binding_energy_shift_eV": 0.3, "initial_state_part_eV": 0.35, "screening_part_eV": -0.05, "counted_from": "the Fermi level", "reference_counted_from": "the Fermi level"}, "ground_state": {"method": "r²SCAN", "program": "our DFT code", "energy_above_hull_meV_per_atom": 0, "magnetic_order": "none"}, "run_times": {"this_property": ["VASP, r²SCAN ground state with its core levels, 2 runs: 14 s (1 atom, 23×23×23 k-mesh) and 29 s (2 atoms, 6,656 k-points) on 16 vCPUs (AMD EPYC).", "VASP, r²SCAN ΔSCF core-level binding energy from a ground state and a core-hole run, 2 runs: 2.1 min (27 atoms, 4×4×4 k-mesh) and 4.7 min (32 atoms, 75 k-points) on 16 vCPUs (AMD EPYC).", "Together these used 2.0 vCPU-hours.", "Its runs, timed or not, include those on its reference."]}}